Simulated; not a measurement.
{"series": "Scattering at the faces of Cu (fcc), with one adsorbed H in the cell", "what_changes": "the face", "about": "These values are gathered from the members' own records, and the series may have further members that aren't given here. A pair of members is compared in the methods that have both. The methods disagree on it if two put it in opposite orders, each by more than any stated margin, and it's otherwise too close to tell if one is within that margin. Signs are counted likewise. A percentage is null where the mean size is within the margin. Agreement between methods doesn't show that they're right.", "quantities": [{"quantity": "the defect's cross-section, in Å²", "methods_and_checks": ["Plane-wave PAW DFT in the DFT code gave the probabilities with which the face reflects each Bloch state at the Fermi level of a half-infinite crystal into each other one. Boltzmann's equation then gave what that costs a current along the face, with the crystal's own band velocities and one mean free path for all states. Nothing is fitted. Structures were relaxed in r²SCAN (with rVV10 under a sheet), in cells about 1 nm wide, but for steps and ordered layers. A learned potential first relaxed any defects and roughness, and annealed or melted any cover that was laid at random, which may have ordered. All methods share those structures. Faces and their endings were chosen by their geometry, and not by their energies. drift_lost is 0 for a face that keeps every electron's velocity along it, and 1 for a diffuse one, and it passes 1 where electrons are turned back. One minus it is the specularity that gives a thick film the same resistivity under Fuchs' boundary condition on this crystal's own Fermi surface. That isn't the one that the free-electron formula would fit, nor the share that keeps its wavevector. The added resistivity times the thickness is for one such face on a film that is much thicker than the mean free path, and doesn't depend on that path. Both are means over the current's directions in the face, unless one is named. A point defect's cross-section is the rise in drift_lost over the flat bare face's, times the area for each defect. The atoms are frozen. Left out are roughness on scales beyond the cell, any conduction by surface states or by a covering layer itself, collisions while an electron lingers at the face, and a thin film's own quantised bands. This method missed its lab check. The main method differed from 14 measured rises in resistivity of thin single-crystal films, of 6 elemental metals, by a factor of 1.8 on average (all too low), with a guessed roughness or cover and the other face diffuse. In the one magnet it was over fourfold too low. It differed from 12 measured effects of covering or roughening a face by a factor of 2.0 on average, and on differences between one metal's covers did hardly better than predicting none. Nearly all of those measurements are from one laboratory. No compound has a firm check. Earlier calculations of scattering at faces missed too. For adsorbates in eight small cells, a cutoff of 570 eV, a thicker slab and a denser self-consistent mesh each moved drift_lost by at most 1.5%, four times the summed k-points by at most 3% (but one bare face's by 7%), and a deeper and finer relaxation by at most 6%. Cells 1.5 times as wide moved it by at most 3% for four rough faces and by +13% for an oxidised one, and raised four lone adsorbates' cross-sections by 0 to 23%. A smearing of 0.2 eV can itself change a face's reflections. Quantum wave packets, in tight-binding models fitted to DFT, were run on wide unrelaxed films 4 to 10 nm thick, with a lifetime of 15 fs. Their rise over the bulk's resistivity was the following multiple of this model's for the same finite film: 1.07 to 1.4 for rough Cu(111) and Cu(100), 1.4 to 1.6 for rough Rh(111), 1.6 to 2.4 for rough Mo(100), 0.8 to 0.9 for flat Cu(111), 1.2 to 1.3 for flat Rh(111), and 1.6 to 1.9 for flat Mo(100). On flat Cu(100) they gave a rise of 2 to 4%, where this model gives under 0.5%."], "members": [{"member": "Cu(111)", "note": "It has one in each 89 Å².", "r²SCAN": 15.5, "PBEsol": 15.1, "LAK": 15.6}, {"member": "Cu(100)", "note": "It has one in each 102 Å².", "r²SCAN": 19.0, "PBEsol": 18.1, "LAK": 19.4}, {"member": "Cu(110)", "note": "It has one in each 108 Å².", "r²SCAN": 14.8, "PBEsol": 14.4, "LAK": 14.9}], "agreement": {"margin": 1.5, "all methods": {"on_each_member's_sign": {"agree": 3, "disagree": 0}, "on_each_pair's_order": {"agree": 2, "disagree": 0, "too_close_to_tell": 1}}, "PBEsol against r²SCAN": {"on_each_member's_sign": {"agree": 3, "disagree": 0}, "on_each_pair's_order": {"agree": 2, "disagree": 0, "too_close_to_tell": 1}, "mean_difference": -0.567, "mean_absolute_difference_as_percent_of_the_mean_size": 3.4, "mean_absolute_difference_in_changes_between_members_as_percent_of_their_mean_size": 11.9}, "LAK against r²SCAN": {"on_each_member's_sign": {"agree": 3, "disagree": 0}, "on_each_pair's_order": {"agree": 2, "disagree": 0, "too_close_to_tell": 1}, "mean_difference": 0.2, "mean_absolute_difference_as_percent_of_the_mean_size": 1.2, "mean_absolute_difference_in_changes_between_members_as_percent_of_their_mean_size": 7.1}}}, {"quantity": "the rise in resistivity times thickness for one defect on each nm², in µΩ cm nm", "methods_and_checks": ["Plane-wave PAW DFT in the DFT code gave the probabilities with which the face reflects each Bloch state at the Fermi level of a half-infinite crystal into each other one. Boltzmann's equation then gave what that costs a current along the face, with the crystal's own band velocities and one mean free path for all states. Nothing is fitted. Structures were relaxed in r²SCAN (with rVV10 under a sheet), in cells about 1 nm wide, but for steps and ordered layers. A learned potential first relaxed any defects and roughness, and annealed or melted any cover that was laid at random, which may have ordered. All methods share those structures. Faces and their endings were chosen by their geometry, and not by their energies. drift_lost is 0 for a face that keeps every electron's velocity along it, and 1 for a diffuse one, and it passes 1 where electrons are turned back. One minus it is the specularity that gives a thick film the same resistivity under Fuchs' boundary condition on this crystal's own Fermi surface. That isn't the one that the free-electron formula would fit, nor the share that keeps its wavevector. The added resistivity times the thickness is for one such face on a film that is much thicker than the mean free path, and doesn't depend on that path. Both are means over the current's directions in the face, unless one is named. A point defect's cross-section is the rise in drift_lost over the flat bare face's, times the area for each defect. The atoms are frozen. Left out are roughness on scales beyond the cell, any conduction by surface states or by a covering layer itself, collisions while an electron lingers at the face, and a thin film's own quantised bands. This method missed its lab check. The main method differed from 14 measured rises in resistivity of thin single-crystal films, of 6 elemental metals, by a factor of 1.8 on average (all too low), with a guessed roughness or cover and the other face diffuse. In the one magnet it was over fourfold too low. It differed from 12 measured effects of covering or roughening a face by a factor of 2.0 on average, and on differences between one metal's covers did hardly better than predicting none. Nearly all of those measurements are from one laboratory. No compound has a firm check. Earlier calculations of scattering at faces missed too. For adsorbates in eight small cells, a cutoff of 570 eV, a thicker slab and a denser self-consistent mesh each moved drift_lost by at most 1.5%, four times the summed k-points by at most 3% (but one bare face's by 7%), and a deeper and finer relaxation by at most 6%. Cells 1.5 times as wide moved it by at most 3% for four rough faces and by +13% for an oxidised one, and raised four lone adsorbates' cross-sections by 0 to 23%. A smearing of 0.2 eV can itself change a face's reflections. Quantum wave packets, in tight-binding models fitted to DFT, were run on wide unrelaxed films 4 to 10 nm thick, with a lifetime of 15 fs. Their rise over the bulk's resistivity was the following multiple of this model's for the same finite film: 1.07 to 1.4 for rough Cu(111) and Cu(100), 1.4 to 1.6 for rough Rh(111), 1.6 to 2.4 for rough Mo(100), 0.8 to 0.9 for flat Cu(111), 1.2 to 1.3 for flat Rh(111), and 1.6 to 1.9 for flat Mo(100). On flat Cu(100) they gave a rise of 2 to 4%, where this model gives under 0.5%."], "members": [{"member": "Cu(111)", "note": "It has one in each 89 Å².", "r²SCAN": 1.81, "PBEsol": 1.75, "LAK": 1.83}, {"member": "Cu(100)", "note": "It has one in each 102 Å².", "r²SCAN": 2.16, "PBEsol": 2.07, "LAK": 2.21}, {"member": "Cu(110)", "note": "It has one in each 108 Å².", "r²SCAN": 1.95, "PBEsol": 1.89, "LAK": 1.97}], "agreement": {"margin": 0.2, "all methods": {"on_each_member's_sign": {"agree": 3, "disagree": 0}, "on_each_pair's_order": {"agree": 1, "disagree": 0, "too_close_to_tell": 2}}, "PBEsol against r²SCAN": {"on_each_member's_sign": {"agree": 3, "disagree": 0}, "on_each_pair's_order": {"agree": 1, "disagree": 0, "too_close_to_tell": 2}, "mean_difference": -0.07, "mean_absolute_difference_as_percent_of_the_mean_size": 3.5, "mean_absolute_difference_in_changes_between_members_as_percent_of_their_mean_size": 8.6}, "LAK against r²SCAN": {"on_each_member's_sign": {"agree": 3, "disagree": 0}, "on_each_pair's_order": {"agree": 2, "disagree": 0, "too_close_to_tell": 1}, "mean_difference": 0.03, "mean_absolute_difference_as_percent_of_the_mean_size": 1.5, "mean_absolute_difference_in_changes_between_members_as_percent_of_their_mean_size": 8.6}}}]}